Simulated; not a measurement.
{"formula": "BaCrO3", "space_group": "P6_3/mmc", "property": "band gap", "method": {"name": "HSE06, without phonons or spin–orbit coupling", "program": "dft", "known_error": "In our tests HSE06 and r²SCAN disagreed on which magnets are half-metals, as on Co₂MnSi and Co₂FeSi, and we have no test of one spin's gap against measurement."}, "notes": ["HSE06 exaggerates a metal's splitting of the spins, and can make a half-metal of one that really has no such gap, or no moments.", "The calculation keeps the crystal's symmetry, so it could miss a gap that needs orbitals or charges to order, or atoms to pair.", "The remaining notes are on the crystal's structure and ground state.", "r²SCAN+U can choose the wrong magnetic order, or give one to a crystal that really has none."], "caution": "The crystal's structure or ground state is in some doubt; see the notes after the results.", "values": {"band_gap_eV": 0.0, "gap_of_one_spin_eV": 3.15, "sizes_of_the_largest_moments_within_atomic_spheres_μB": {"Cr": 2.42}}, "structure": {"cell": {"a": 5.641, "c": 13.68}, "sites": [["Ba", "2b", 0, 0, 0.25], ["Ba", "4f", "1/3", "2/3", 0.0931], ["Cr", "2a", 0, 0, 0], ["Cr", "4f", "1/3", "2/3", 0.6534], ["O", "6h", 0.5213, 0.0426, 0.25], ["O", "12k", 0.1709, 0.3418, 0.5822]], "relaxed_in": "r²SCAN+U (U = 1 eV on Cr)", "starting_structure": "a calculated one from the Materials Project"}, "ground_state": {"method": "r²SCAN+U", "program": "dft", "energy_above_hull_meV_per_atom": 65, "band_gap_eV": 0.0, "magnetic_order": "ferrimagnetic", "kind_of_order_is_decided_in_this_method": false}, "notes_on_the_results": {"notes": ["The valence and conduction bands overlap, by at least 0.25 eV.", "It is a half-metal in HSE06: the spin of the positive moments has a gap of 3.15 eV, with the Fermi level about 0.4 eV above the gap's lower edge.", "In r²SCAN+U it is a half-metal too.", "The remaining notes are on the crystal's structure and ground state.", "The Cr ions lie on a symmetry axis and, by a rough count from the net moment, may have their d level partly filled, and no run started from a Jahn–Teller distortion that alternates from ion to ion. So r²SCAN+U could have missed a gap that needs such a distortion, or an order of the orbitals or charges.", "The crystal comes out as a metal with its U, which suits insulators: a U favours moments, and an order of charges or orbitals that would open a gap can be missed."]}, "run_times": {"this_property": ["HSE06 single point with band energies, 2 runs (30 atoms, 50 k-points, bands at 6 k-points, spin-polarised): 5.7 to 6.5 min each on 32 vCPUs (AMD EPYC).", "PBEsol+U single point, 5 runs (30 atoms, 18 k-points, spin-polarised): 16 to 40 s each on 4 vCPUs (AMD EPYC), summing to 2.2 min.", "PBEsol+U search for the lowest filling of the orbitals (30 atoms, 18 k-points, spin-polarised, light settings): 3.7 min on 4 vCPUs (AMD EPYC).", "Together these used 6.9 vCPU-hours."]}}